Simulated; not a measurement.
{"step": "H2* → 2 H*", "covered_by": "(EtCp)*, 4 in the cell, or 2.4 a nm²", "abbreviations": {"EtCp": "ethylcyclopentadienyl, C7H9"}, "face": "Ru(10-15)", "about": "Part of a network of reactions for the thermal atomic layer deposition of Ru on itself. The slab was cut from the crystal at rev-vdW-DF2's lattice (a = 2.711, c = 4.276 Å), and is 7.2 Å thick, with its lowest 50% of atoms held. It has narrow (0001) terraces, between steps of both close-packed sorts. In rev-vdW-DF2's tests of this slab with Cl, CO and an adatom, a finer k-mesh than the energies' moved an energy of adsorption by up to 0.01 eV (0.6%), a wider cell (where the site was the same) by 0.01 eV (0.6%), and more held layers by 0.13 eV (7.0%), where the percentages are of those energies' mean size.", "method": "Plane-wave PAW DFT in our DFT code. rev-vdW-DF2 made the structures and vibrations, from starts that learned potentials proposed, and r²SCAN+rVV10, optB88-vdW and RPBE are single points on those structures. optB88-vdW is close kin to rev-vdW-DF2, so their agreement shows little. RPBE has no dispersion, so it binds large fragments too weakly, to the slab and to each other. A star marks what is adsorbed. Energies are electronic, with no zero-point energy unless they say so. PET-MAD ran with D3 dispersion. The slab is Ru100, with its lowest 50 atoms held, in a cell of 1.69 nm² by 25 Å, with a dipole correction. Its k-mesh is 2×2 shifted for structures and 2×2 shifted for energies, which are extrapolated from a Gaussian smearing of 0.2 eV. Each energy had a search for lower electronic states. rev-vdW-DF2's also tested for a magnet, and the other methods have spin only where it found one. In a bond or a structure the slab's atoms are marked (s) and the layer's (l), and z is from the slab's highest atom under the layer alone. Atoms count as bonded within 1.22 times the sum of their covalent radii plus 0.1 Å, and hollows of different stacking aren't told apart. Wavenumbers are with the slab held still, so by the reduced mass the stretch of a bond to one of its atoms is too low, by up to about half where that atom is much the lighter. The layer is held still too, so the stretch of a heavy atom's bond to one of its light atoms can be several times too low. The layer's copies are spectators, and whatever the equation names is added to them. Every structure has that same count, which stay whole on the slab but are arranged anew, and its energy is taken against the layer alone, as its own search arranged it, which needn't be the lowest way. What is added can squeeze the spectators into the rest of a small cell, which can cost more than on a wide face at this coverage. Only a metal atom that is added, bare or in a complex, may bond to spectators, and not if one of its ligands is their like. Any other bond to one counts as another species, and so as another step. Whether such a layer would form, or last at a process's temperature, isn't tested here. Each reactant and product is at its lowest found, in a cell of its own with the whole layer. But H2* was sought by landing the free molecule, so a lower form may lie behind a barrier. A path may pass through such a form, and the values still count from the given one.", "the_layer_alone_in_rev-vdW-DF2": {"copies_by_their_bonds": {"C to 1 Ru (×5)": 3, "C to 1 Ru (×4); C to 2 Ru": 1}}, "search": "The learned potential PET-MAD began 18 scans and 40 guesses with the bonds half made, tried tops in 64 further arrangements of the spectators, and refined the lowest. DFT tried 3 of its lowest paths, and a lower one may exist. Moves between sites, of the spectators too, are taken to be faster than the step.", "known_errors": ["Against 15 barriers of small molecules on Ru, Rh, Ir and NiAl, derived from measurements (three are those of functionals that match molecular beams, one of them RPBE), the mean absolute error was 0.41 eV (46% of the mean size) in rev-vdW-DF2, 0.50 (55%) in r²SCAN+rVV10, 0.35 (39%) in optB88-vdW and 0.16 (18%) in RPBE. On average rev-vdW-DF2 put the 7 from the gas 0.56 eV (77%) too low, the 5 splittings on the surface 0.29 eV (31%) too low and the 3 recombinations 0.28 eV (22%) too high. In rev-vdW-DF2, 29 differences between them of over 0.2 eV (0.87 on average) were 58% off, and 86% had the right sign. So rev-vdW-DF2 missed our pass mark (0.2 eV and 25%, with differences under 50% off and 85% right in sign). RPBE met it. Trends between faces are barely tested. No measured case had a halogen, a precursor or a large ligand, or was on Mo or a silicide.", "That check is of clean faces. Among spectators only two values were checked, water's binding among O on Ru and CO's barrier to burning among O on Rh (with 0.44 of a layer, against the measured 0.5), and the mean absolute error was 0.18 eV (20% of the mean size) in rev-vdW-DF2, 0.33 (37%) in r²SCAN+rVV10, 0.18 (21%) in optB88-vdW and 0.27 (30%) in RPBE. These are too few for a pass.", "A lower arrangement may exist. A fragment that is no step's reactant has seldom had such a start.", "Of 161 random states and tops on covered faces, a search twice as long from another seed found one lower by over 0.1 eV for 29 (18%), by 1.12 eV at most, and only a higher one for 25. It found one for 1 of the 2 that had none.", "In 14 random cases with no spin in the narrower cells, VASP's r²SCAN+rVV10 gave the saddles' heights over their two ends within 0.008 eV of this program's on average (1.0% of their mean size), and 0.04 eV at worst."], "outcome": "The top is a saddle that was converged on DFT's forces, with a negative curvature along its mode. DFT relaxations from its two sides gave the structures before and after it. Those could stop at 0.05 eV/Å, so either may be a shelf and no true minimum.", "top_above_the_reactants_eV": {"covered": {"rev-vdW-DF2": 0.05, "r²SCAN+rVV10": 0.02, "optB88-vdW": 0.07, "RPBE": 0.26, "range": "0.24 eV, of values near zero (0.05 eV without RPBE)"}, "clean": {"rev-vdW-DF2": 0.11, "r²SCAN+rVV10": 0.07, "optB88-vdW": 0.12, "RPBE": 0.13}}, "top_above_the_free_molecule_eV": {"covered": {"rev-vdW-DF2": -0.23, "r²SCAN+rVV10": -0.35, "optB88-vdW": -0.14, "RPBE": 0.16, "range": "0.51 eV, 232% of their mean size (0.21 eV without RPBE)", "signs": "differ, but only by RPBE's"}, "clean": {"rev-vdW-DF2": -0.5, "r²SCAN+rVV10": -0.69, "optB88-vdW": -0.42, "RPBE": -0.28}}, "top_above_the_products_eV": {"covered": {"rev-vdW-DF2": 0.81, "r²SCAN+rVV10": 0.89, "optB88-vdW": 0.78, "RPBE": 0.79, "range": "0.11 eV, 13% of their mean size (0.11 eV without RPBE)"}, "clean": {"rev-vdW-DF2": 0.78, "r²SCAN+rVV10": 0.82, "optB88-vdW": 0.79, "RPBE": 0.77}}, "reaction_energy_eV": {"covered": {"rev-vdW-DF2": -0.76, "r²SCAN+rVV10": -0.86, "optB88-vdW": -0.71, "RPBE": -0.54, "range": "0.32 eV, 45% of their mean size (0.15 eV without RPBE)", "signs": "agree"}, "clean": {"rev-vdW-DF2": -0.68, "r²SCAN+rVV10": -0.75, "optB88-vdW": -0.67, "RPBE": -0.64}}, "rise_of_the_top_from_the_clean_face_eV": {"rev-vdW-DF2": 0.27, "r²SCAN+rVV10": 0.34, "optB88-vdW": 0.29, "RPBE": 0.44, "range": "0.17 eV, 51% of their mean size (0.07 eV without RPBE)", "signs": "agree"}, "entrance": "PET-MAD pressed the molecule through the layer onto the slab and lifted it off in several ways, and DFT relaxed only the highest point of the lowest one or two, with the height of its centre held and springs that keep its bonds from stretching far, which can raise it. A point whose layer then moved by over 0.8 Å is passed over, so the easiest way in may be lower. It lay 6.9 Å from the slab, and at -0.02 eV against the free molecule in rev-vdW-DF2. So no clear barrier over the gas was seen, but the potential may hide one further in. The layer moved by up to 0.5 Å in that relaxation, so a point further in may lie higher.", "rates": {"about": "By transition-state theory, at kT/h over the highest in free energy of the top and the two sides, with no tunnelling, diffusion or count of equivalent paths. Where two fragments meet, a constant is per site, and is to be multiplied by both coverages. The adsorbate's atoms vibrate harmonically on a rigid slab, with imaginary modes and those under 50 cm⁻¹ raised to that, which understates the entropy of what is loosely bound. They leave out the layer's own vibrations and the entropy of its arrangements.", "°C": [200, 300, 400], "forward": {"rev-vdW-DF2_zero_point_change_to_the_top_eV": -0.07, "rev-vdW-DF2_prefactor_over_the_top_at_300_°C_per_s": "9.1e+12", "log10_rate_constant_per_s": {"rev-vdW-DF2": [13.0, 13.1, 13.1], "r²SCAN+rVV10": [13.0, 13.1, 13.1], "optB88-vdW": [12.9, 13.0, 13.0], "RPBE": [10.9, 11.3, 11.6], "range": [2.1, 1.8, 1.5], "range_without_RPBE": [0.1, 0.1, 0.1]}}, "backward": {"rev-vdW-DF2_zero_point_change_to_the_top_eV": -0.06, "rev-vdW-DF2_prefactor_over_the_top_at_300_°C_per_s": "2.9e+13", "log10_rate_constant_per_s": {"rev-vdW-DF2": [5.2, 6.7, 7.9], "r²SCAN+rVV10": [4.1, 5.8, 7.1], "optB88-vdW": [5.6, 7.1, 8.1], "RPBE": [5.5, 7.0, 8.0], "range": [1.5, 1.3, 1.0], "range_without_RPBE": [1.5, 1.3, 1.0]}}, "from_the_gas": {"about": "Of an ideal gas that is trapped at every collision, and then either leaves or takes this step, on 15 sites a nm². It assumes a free way to where the path begins, which may be a ready hole in the layer, so the real chance may be orders of magnitude lower.", "collisions_per_site_and_s_at_10_Pa": [57000.0, 52000.0, 48000.0], "log10_chance_per_collision_if_the_way_in_is_free": {"rev-vdW-DF2": [-0.1, -0.1, -0.2], "r²SCAN+rVV10": [0.0, 0.0, 0.0], "optB88-vdW": [-0.3, -0.4, -0.5], "RPBE": [-3.1, -2.8, -2.6], "range": [3.1, 2.8, 2.6], "range_without_RPBE": [0.3, 0.4, 0.5]}}}, "in_rev-vdW-DF2": {"apart": {"H2*": "H to 1 Ru (×2)", "H*": "H to 3 Ru"}, "along_the_path": {"before": {"eV_against_the_top_on_the_structures_mesh": -0.02, "parting_H1–H2_Å": 0.92, "bonded": "H to 1 Ru (×2)"}, "top": {"eV_against_the_top_on_the_structures_mesh": 0.0, "parting_H1–H2_Å": 1.1, "bonded": "H to 1 Ru (×2)"}, "after": {"eV_against_the_top_on_the_structures_mesh": -0.55, "parting_H1–H2_Å": 3.08, "bonded": "H to 3 Ru (×2)"}}, "at_the_top": {"bonds_to_the_slab_Å": {"H1–Ru(s)": [1.68], "H2–Ru(s)": [1.71]}, "bader_charge_e": -0.15, "bader_charges_e": {"H1": -0.11, "H2": -0.04}, "work_function_eV": {"the_layer_alone": 3.58, "with_it": 3.57}, "wavenumbers_cm-1": "632i 287 354 481 1631 1838", "to_the_nearest_spectators_Å": ["H1–H(l) 2.43", "H1–H(l) 2.46", "H2–H(l) 2.72"], "structure_Å": "H1 0.00 0.00 0.72; H2 0.97 -0.16 0.24; Ru(s) -0.30 -0.34 -0.90; H(l) 0.52 -1.95 2.07; H(l) -1.13 1.88 1.85; H(l) 2.70 -0.76 2.26"}}, "notes": ["Some of the clean face's values are from a cell of another width."], "doubts": ["Some of these results are doubtful; see the notes after them."], "notes_on_the_results": {"doubts": ["On PET-MAD 8 of 56 starts of H2* broke up, so it may split where it reaches the slab, as most of those starts put it in a ready hole in the layer. Its state is only the lowest that stayed whole.", "On PET-MAD 29 of 40 starts of H2* on the clean face broke up, so it may split as it lands. Its state is only the lowest that stayed whole."]}, "run_times": ["a search for a fragment's layers with the learned potential PET-MAD (260 atoms): 8,901 s on 16 vCPUs (AMD EPYC).", "anneals by molecular dynamics, and relaxations with a learned potential, and not DFT (164 atoms): 139 s on one shared H100.", "relaxations with a learned potential, and not DFT (164 atoms): 2 s on one shared H100.", "rev-vdW-DF2 relaxation of a slab in our DFT code, 4 runs (164 atoms): 555 to 952 s each on 16 vCPUs (AMD EPYC).", "rev-vdW-DF2 single point on a slab in our DFT code, with a search for lower electronic states, 4 runs (164 to 166 atoms): 367 to 1,715 s each on 16 vCPUs (AMD EPYC, Intel Xeon).", "a search for a fragment's poses with the learned potential PET-MAD (102 atoms): 306 s on 16 vCPUs (AMD EPYC).", "a search for a step's saddles with the learned potential PET-MAD, 2 runs (102 to 166 atoms): 1,386 to 4,511 s each on 16 vCPUs (AMD EPYC, Intel Xeon).", "a search for a fragment's poses among spectators with the learned potential PET-MAD (166 atoms): 3,070 s on 16 vCPUs (Intel Xeon).", "rev-vdW-DF2 search for a saddle and its ends in our DFT code, with the learned potential PET-MAD choosing the steps (166 atoms): 5,178 s on 16 vCPUs (Intel Xeon).", "r²SCAN+rVV10 single point on a slab in our DFT code, with a search for lower electronic states, 2 runs (164 to 166 atoms): 461 to 616 s each on 16 vCPUs (Intel Xeon).", "optB88-vdW single point on a slab in our DFT code, with a search for lower electronic states, 2 runs (164 to 166 atoms): 103 to 239 s each on 16 vCPUs (Intel Xeon).", "RPBE single point on a slab in our DFT code, with a search for lower electronic states, 2 runs (164 to 166 atoms): 86 to 122 s each on 16 vCPUs (AMD EPYC, Intel Xeon).", "rev-vdW-DF2 force constants of an adsorbate by finite differences in our DFT code (166 atoms): 540 s on 16 vCPUs (Intel Xeon)."]}